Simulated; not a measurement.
{"formula": "Ti5ZnBi3", "space_group": "P6_3/mcm", "property": "relaxed structure and formation energy", "method": {"name": "r²SCAN", "program": "dft", "known_error": "On compounds other than oxides and halides in our tests, it missed measured formation enthalpies by 0.06 eV per atom and volumes by 1.6% on average. Its competing phases and elements may have used any of our builds. Put on one zero, their energies agreed within 0.13 meV per atom in nine of ten, but about one magnetic run in fifty ended in another state."}, "notes": ["A learned potential took the relaxation's first steps, and DFT finished it. No distortion of lower symmetry was looked for, except any that an order of spins or orbitals brings, so the crystal may be unstable against one.", "The hull is built from a list of measured and predicted phases of these elements, in the same method. Most of those were relaxed by a learned potential and then loosely by DFT, which in a few left the potential's cell as it was.", "In our tests the cohesive energies of 22 transition metals missed by 0.4 eV per atom on average, and a compound carries its elements' errors in proportion.", "Without spin–orbit coupling, which lowers free atoms of Tl, Pb, Bi and Po, the cohesive energy is too high.", "The states at the Fermi level are averaged over about 0.1 eV.", "A label such as Ti1 counts that element's sites, in the structure's order.", "The formation energy is relative to ω-Ti (lower in r²SCAN than its usual form), hcp Zn and rhombohedral Bi.", "Our list of phases has no other structure of this formula, so none was compared."], "values": {"formation_energy_eV_per_atom": -0.251, "energy_above_hull_meV_per_atom": null, "cohesive_energy_eV_per_atom": 3.78, "band_gap_eV": 0.0, "states_at_fermi_level_per_eV_per_atom": 0.49, "unenhanced_sommerfeld_coefficient_mJ_per_K2_per_mol_of_atoms": 1.16, "density_g_per_cm3": 9.09, "volume_Å3_per_atom": 18.91, "magnetic_order": "none", "formation_energy_with_spin_orbit_eV_per_atom": -0.213, "band_gap_with_spin_orbit_eV": 0.0, "states_at_fermi_level_with_spin_orbit_per_eV_per_atom": 0.51, "dimensions_of_bonding": 3, "is_polar": false, "nearest_neighbours_Å": {"Ti–Zn": 2.63, "Ti–Ti": 2.81, "Ti–Bi": 2.85}, "neighbours": {"Ti1": "8 Ti (2 at 2.81 and 6 at 3.41 Å) and 6 Bi at 2.96 Å", "Ti2": "2 Zn at 2.63 Å, 5 Bi (2 at 2.85, 1 at 2.93 and 2 at 2.97 Å) and 4 Ti at 3.41 Å", "Zn": "6 Ti at 2.63 Å and 2 Zn at 2.81 Å", "Bi": "9 Ti at 2.85 to 2.97 Å and 2 Bi at 3.42 Å"}, "shortest_distances_of_other_pairs_Å": {"Zn–Bi": 3.5}, "lowest_mixture_of_other_formulas": null, "energy_above_that_mixture_meV_per_atom": null}, "structure": {"cell": {"a": 8.368, "c": 5.612}, "sites": [["Ti", "4d", "1/3", "2/3", 0], ["Ti", "6g", 0.2665, 0, 0.25], ["Zn", "2b", 0, 0, 0], ["Bi", "6g", 0.6165, 0, 0.25]], "relaxed_in": "r²SCAN", "before_relaxation": {"source": "a guess, made by putting other elements into another crystal's structure, and relaxing or resizing it with learned potentials", "space_group": "P6_3/mcm", "cell": {"a": 8.384, "c": 5.603}, "sites": [["Ti", "4d", "1/3", "2/3", 0], ["Ti", "6g", 0.2671, 0, 0.25], ["Zn", "2b", 0, 0, 0], ["Bi", "6g", 0.6163, 0, 0.25]]}}, "notes_on_the_results": {"notes": ["The values with spin–orbit coupling rest on a further run, with no atom moved. All the others leave it out. In our tests on four compounds of Pb, formation energies lay 0.12 eV per atom below measured enthalpies on average without the coupling, and 0.03 below with it. The coupling's change in the states at the Fermi level is only rough, above all near a band's edge, since its tetrahedra aren't corrected for the bands' curvature.", "The relaxed crystal is itself among the listed phases, one built by analogy with a form of Zr₅ZnSn₃.", "No lower state came from starting with parallel or opposed spins."]}, "run_times": {"relaxation_and_ground_state": ["The learned potential PET-MAD, first guess at the structure, which DFT may not use (18 atoms): 9 s on 4 vCPUs (Intel Xeon).", "r²SCAN single point, 5 runs (18 atoms): from 20 s (175 k-points, light settings) to 37 s (324 k-points) on 4 vCPUs (AMD EPYC), summing to 2.1 min.", "r²SCAN single point, 8 runs (spin-polarised, light settings): from 8 s (18 atoms, 175 k-points) to 63 s (36 atoms, 126 k-points) on 16 vCPUs (AMD EPYC), summing to 3.4 min.", "r²SCAN relaxation (18 atoms, 175 k-points, 5 steps): 13 s on 16 vCPUs (AMD EPYC).", "r²SCAN single point with band energies (18 atoms, 175 k-points, bands at 78 k-points): 17 s on 16 vCPUs (AMD EPYC).", "r²SCAN single point with density of states (18 atoms, 80 k-points, 640-point k-mesh for the density of states): 13 s on 16 vCPUs (AMD EPYC).", "r²SCAN+SOC single point with density of states (18 atoms, 80 k-points, 640-point k-mesh for the density of states): 44 s on 16 vCPUs (AMD EPYC).", "Together these used 87 vCPU-minutes."]}}